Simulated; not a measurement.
{"formula": "NH4La(SO4)2", "space_group": "P2_1/m", "property": "band gap", "method": {"name": "HSE06, without phonons or spin–orbit coupling, but for the values that name the coupling", "program": "dft"}, "notes": ["Coordinates of k are in the reciprocal axes of the conventional cell."], "values": {"band_gap_eV": 7.5, "gap_type": "indirect", "valence_top_at": "zone-boundary point k = (0.5, 0, 0)", "conduction_bottom_at": "Γ", "least_direct_gap_eV": 7.62, "least_direct_gap_at": "Γ", "band_gap_with_spin_orbit_eV": 7.41}, "structure": {"cell": {"a": 7.118, "b": 5.442, "c": 9.283, "beta": 98.46}, "sites": [["N", "2e", 0.1899, 0.25, 0.2043], ["H", "2e", 0.182, 0.25, 0.3134], ["H", "2e", 0.3306, 0.25, 0.1886], ["H", "4f", 0.1221, 0.0982, 0.1571], ["La", "2e", 0.2992, 0.25, 0.726], ["S", "2e", 0.6943, 0.25, 0.0702], ["S", "2e", 0.7768, 0.25, 0.5675], ["O", "2e", 0.566, 0.25, 0.9316], ["O", "2e", 0.5866, 0.25, 0.1972], ["O", "2e", 0.5962, 0.25, 0.6276], ["O", "2e", 0.9364, 0.25, 0.6894], ["O", "4f", 0.1852, 0.5268, 0.9178], ["O", "4f", 0.2127, 0.5267, 0.521]], "relaxed_in": "r²SCAN", "starting_structure": "a calculated one from the Materials Project"}, "ground_state": {"method": "r²SCAN", "program": "dft", "energy_above_hull_meV_per_atom": 0, "band_gap_eV": 5.35, "magnetic_order": "none"}, "notes_on_the_results": {"notes": ["The gap with spin–orbit coupling is HSE06's, less the 0.09 eV that the coupling takes from the gap in r²SCAN on this structure."], "on_the_method": {"known_error": "In our tests on 19 crystals other than halides to which it gave over 6 eV, HSE06 missed the measured gap, mostly an edge of absorption, by 0.65 eV on average, and was usually too narrow."}}, "run_times": {"this_property": ["HSE06 single point with band energies (32 atoms, 18 k-points, bands at 7 k-points): 30 s on 16 vCPUs (AMD EPYC).", "r²SCAN+SOC single point with band energies (32 atoms, 36 k-points, with a search for the band edges over many further k-points): 21 s on 16 vCPUs (AMD EPYC).", "Together these used 14 vCPU-minutes.", "Of these, the runs added for a study of the band edges with spin–orbit coupling (methods run: r²SCAN+SOC) used 5.6 vCPU-minutes.", "A calculation may also rest on runs that weren't added for it."]}}